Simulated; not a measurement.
{"formula": "RbTl2ReF8", "space_group": "P2/m", "property": "refractive index and optical absorption", "method": {"name": "r²SCAN by independent particles, moved to HSE06's gap, without excitons, local fields, phonons or spin–orbit coupling", "program": "dft", "known_error": "We have no test on magnets, and in our tests on 54 other crystals with direct gaps over 1.2 eV, it missed the refractive index measured below the gap by 3% on average."}, "notes": ["Spin–orbit coupling, which is left out, may change the gap and this spectrum.", "The onsets share the error of HSE06's gap. In our one test on a magnet of a 4d or 5d metal HSE06's gap was about 2 eV wider than the measured one, and in 44 magnetic insulators of 3d metals it missed by 0.7 eV on average.", "The remaining notes are on the crystal's structure and ground state.", "The magnetic orders were compared without spin–orbit coupling, which is strong on Re, and can change which is lowest.", "r²SCAN can choose the wrong magnetic order, or give one to a crystal that really has none."], "caution": "Some of these results are doubtful; see the notes after them.", "structure": {"cell": {"a": 4.677, "b": 8.223, "c": 6.523, "beta": 95.96}, "sites": [["Rb", "1a", 0, 0, 0], ["Tl", "2l", 0.5, 0.234, 0.5], ["Re", "1b", 0, 0.5, 0], ["F", "2m", 0.4884, 0, 0.7273], ["F", "2n", 0.3532, 0.5, 0.1626], ["F", "4o", 0.1129, 0.3272, 0.8302]], "relaxed_in": "r²SCAN", "starting_structure": "a calculated one from the Alexandria database"}, "values": {"refractive_index_at_long_wavelengths": 1.65, "electronic_permittivity": 2.73, "refractive_index_at_589_nm": 1.72, "refractive_index_at_589_nm_by_polarisation": {"at 31° from a": 1.62, "along b": 1.71, "at 37° from c": 1.83}, "birefringence_at_long_wavelengths": 0.105, "birefringence_at_589_nm": 0.213, "abbe_number": null, "onset_of_direct_absorption_at_1_per_μm_eV": 2.41, "onset_above_band_gap_eV": 0.6, "onset_of_direct_absorption_at_10_per_μm_eV": 5.85, "direct_absorption_at_589_nm_per_μm": 0.017, "efficiency_of_an_ideal_solar_cell_0.5_μm_thick_by_direct_absorption_percent": 10.7}, "ground_state": {"method": "r²SCAN", "program": "dft", "energy_above_hull_meV_per_atom": 72, "magnetic_order": "antiferromagnetic"}, "notes_on_the_results": {"notes": ["Every transition is moved up by 1.31 eV, which makes the least direct gap 1.81 eV, as in HSE06. That is also its band gap.", "The transition across r²SCAN's least direct gap is forbidden or nearly so: its Kane energy 2|p|²/m is under 0.01 eV. No transition at that point up to 3.0 eV higher has a mean Kane energy of 1 eV.", "Direct absorption that is under 1 per μm, but can still matter in a thick piece, begins at the least direct gap of 1.81 eV.", "Some polarisation reaches 1 per μm at 2.39 eV, and at 3.51 eV all of them do, a spread of 1.11 eV. The first polarisation lies at 36° from c and the last at 37° from a, 82° apart. In between, the strongest absorption falls back to 0.11 per μm, at 3.02 eV.", "Up to 9 eV, the mean ε₂, smoothed by 0.1 eV, has 5 peaks, of which the lowest in energy and the most prominent are 0.85 at 2.6 eV, 0.55 at 3.4 eV, 0.39 at 4.3 eV and 3.2 at 7.6 eV.", "Light of 589 nm lies above the direct gap, so the index there is the real part of a complex one, which we haven't tested and which can change fast with the wavelength. The mean index rises by 0.1498 from 656 to 486 nm, for an Abbe number of 4.8, which doesn't count, since the crystal absorbs at or near those wavelengths.", "Sunlight (AM1.5G) offers 19.3 mA/cm² above the band gap of 1.81 eV, of which a film 500 nm thick on a mirror, with no reflection at its front, absorbs 7.8. With only the radiative loss of a perfect absorber with that gap, a film's efficiency would be 10.7%. That is as uncertain as the absorption near the edge.", "The shift exceeds the gap that it corrects, so the strength of the absorption near the edge is uncertain. Where that absorption is strong, the index is uncertain too, even at long wavelengths. In a magnet one shift for all transitions is crude, and those within an ion's own shell, which colour many such crystals, are missing. With Tl, spin–orbit coupling could lower the edge by anything from almost nothing to about 1.2 eV, and no value from this spectrum is corrected for that. If p, d or f levels of Tl and Re form a band edge, spin–orbit coupling mixes them, which can brighten a weak or forbidden transition, though not one that parity forbids, and can shrink the spread between polarisations.", "The remaining notes are on the crystal's structure and ground state.", "Without a U, the gap in r²SCAN of a compound with moments on an open d shell can be several times too narrow."]}, "run_times": {"this_property": ["HSE06 single point with band energies (24 atoms, 20 k-points, bands at 4 k-points, spin-polarised): 55 s on 16 vCPUs (Intel Xeon).", "r²SCAN single point with independent-particle optics (24 atoms, 96 k-points, 48-point k-mesh for the optics, 211 bands, k·p interpolation between the k-points, spin-polarised): 2.1 min on 16 vCPUs (Intel Xeon).", "r²SCAN single point with independent-particle optics (24 atoms, 96 k-points, 1 k-point for the optics, 40 empty bands, spin-polarised): 50 s on 16 vCPUs (Intel Xeon).", "Together these used 62 vCPU-minutes."]}}